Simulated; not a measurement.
{"title": "Dissociative adsorption, on bare Ta(110): Ta(NMe₂)₅ dissociates at its bond to NMe₂", "sort": "dissociative adsorption", "process": "Steps of this sort occur in chemical vapour and atomic layer deposition. These molecules and this surface are one of many combinations that were calculated for comparison, and need not be a working process.", "equation": "Ta(NMe₂)₅ → Ta(NMe₂)₄* + NMe₂*", "notation": "A star marks what is bound to the surface. NMe₂ is dimethylamido.", "surface": "bare Ta(110)", "molecules": ["Ta(NMe₂)₅, pentakis(dimethylamido)tantalum (PDMAT)"], "series": [{"series": "on several surfaces: Ta(NMe₂)₅ dissociates at its bond to NMe₂", "what_changes": "the surface", "here": "bare Ta(110)"}, {"series": "on bare Ta(110): TaL₅ dissociates at its bond to L", "what_changes": "the ligand L", "here": "NMe₂"}], "method": {"slab": "The slab was cut from the bulk crystal, with 4 atomic layers. The lowest 2 are held at the bulk's places. The cell has r²SCAN+rVV10's own lattice constants. For this record DFT relaxed all but the 32 held atoms of the slab's 64 (Ta₆₄), in a periodic cell of 11.41 by 11.41 Å at 109° (1.23 nm²) that is 30 Å high.", "dft": "Plane-wave PAW DFT in our DFT code, with a cutoff of 510 eV (around which the plane waves fade out), a 3×3 mesh of k-points shifted from Γ by 0.5 and 0.5 of a step, Gaussian smearing of 0.2 eV and a dipole correction. Each gas is one molecule in a box, at the same cutoff. Structures were converged on r²SCAN+rVV10's own forces, to 0.03 eV/Å unless a doubt says otherwise, by our optimiser, in which a learned potential only chooses the next point. Each energy is then a single point with a search for lower electronic states, magnetic ones included. The values in rev-vdW-DF2 and RPBE are such single points on r²SCAN+rVV10's structures, and not those methods' own minima or saddles. RPBE has no dispersion term, so can put a state that dispersion binds, as it does a large adsorbed molecule, far too high.", "search": "Paths were searched with the potential PET-MAD (PET-MAD-S 1.6, learned from r²SCAN without spin), with D3(BJ) added. From 8 choices of reacting atoms it relaxed 224 poses with the bonds half made, tried to climb from 40 of them to saddles, and drove the bonds from 20 other starts, and found 9 paths, repeats included. The choices were of these sorts: over one Ta atom; with the molecule's Ta brought to a Ta atom bonded to ten Ta, and its N to a Ta atom bonded to ten Ta; with only the ligand brought to a Ta atom bonded to ten Ta. A second learned potential made 190 further searches for saddles and relaxed 200 poses of the adsorbed gas. The path that is given began as the second potential's proposal. 6 of the lowest paths were then tried in DFT. The record gives one that runs downhill from the gas if there is one, and otherwise the lowest, preferring those without side reactions. A lower path, or another reaction altogether, may exist. Any barrier between the gas and the path's start wasn't searched for in DFT.", "warnings": "The optimiser's points go through the program's interface for dynamics, which can warn of a trajectory's energy whenever the search jumps to an unrelated structure. A real change of electronic state at a given structure shows against its single point, and is then listed as a doubt."}, "known_errors": ["This sort of step missed our check against measurements. Against 10 barriers from the gas to the dissociation of H₂, CH₄ and NH₃ on elemental metals, derived from experiments, r²SCAN+rVV10 was off by 0.34 eV on average (55% of their mean size), and too low in 9. Of 24 differences over 0.3 eV between those cases, r²SCAN+rVV10 had the right sign in 24, and was off by 0.26 eV (35%) on average. Most of the references are for a rigid face, where ours relaxes. That of H₂ on Ru is on the way in from the gas, where ours is a later saddle. No precursor was checked.", "In 97 random steps of this kind, searched with one potential, a second search with twice the tries found a path more than 0.1 eV lower, or one with no barrier, in 16, where barriers averaged 0.9 eV. Three slower ones hadn't ended, and neither search can find a mechanism that wasn't among its routes.", "On our structures, mostly of non-metals, VASP's single points repeated 133 of r²SCAN+rVV10's barriers to 0.008 eV on average (1% of their mean size), and 159 reaction energies to 0.012 eV (1%). A finer k-mesh moved such values by under 0.01 eV on average (under 1%), and by 0.17 eV at most.", "Energies are electronic ones, extrapolated to no smearing, with no zero-point, thermal or entropy terms and no spin–orbit coupling. They hold for this slab and coverage, and the slab's size wasn't varied for this case."], "doubts": ["Some of these results are doubtful; see the notes after them."], "reacting_bonds": {"site_and_mechanism": "over one Ta atom", "bonds_to_break": ["Ta65–N76"], "pairs_that_the_search_drew_together": ["Ta65–Ta50", "N76–Ta50"]}, "outcome": "No barrier was found along this path. DFT followed it downhill to the reacted state. It starts 2.48 eV below the reactants apart, with the gas's nearest atom 2.2 Å from one of the surface's. That took a rough scan of the bonds' lengths out of a shallow minimum, which rose by no more than 0.01 eV.", "values": [{"quantity": "barrier from the path's start to its end", "definition": "No saddle was found, in r²SCAN+rVV10. The other methods didn't test that.", "eV": {"r²SCAN+rVV10": 0.0}}, {"quantity": "reaction energy", "definition": "The energy of the path's end less that of the reactants apart. It's negative where the step releases energy. The product is the minimum in which this path ends, and may not be the lowest.", "eV": {"r²SCAN+rVV10": -3.94, "rev-vdW-DF2": -3.09, "RPBE": 0.17}, "agreement": "The slab's 2 methods with dispersion agree on the sign, and span 0.85 eV, or 22% of r²SCAN+rVV10's value. RPBE, without dispersion, has the opposite sign to r²SCAN+rVV10."}, {"quantity": "reaction energy to the lowest product found", "definition": "The same equation's energy, to the lowest product of a separate search over sites and conformers, which a learned potential proposed and DFT relaxed. No path to that product was calculated. This case's series take this value. Its route or site, before it relaxed: with only the ligand brought to a Ta atom bonded to ten Ta. In it Ta65 is bonded to N103, N94, N85, N76, Ta60, Ta64 and Ta59; N67 is bonded to C68, C66, Ta51 and Ta50.", "eV": {"r²SCAN+rVV10": -4.28, "rev-vdW-DF2": -3.48, "RPBE": -0.35}, "agreement": "The slab's 2 methods with dispersion agree on the sign, and span 0.80 eV, or 19% of r²SCAN+rVV10's value. RPBE, without dispersion, has the same sign as r²SCAN+rVV10."}], "notes": ["DFT's first path had no barrier, and ended on the surface, before anything left, at -3.94 eV from the reactants apart in r²SCAN+rVV10. It then tried the proposed paths whose products the potential put lower. That gave no path, so this record gives the first."], "states": {"about": "All of these are r²SCAN+rVV10's, unless a key names another method. An atom's number is its place in the cell, and a bonded neighbour is any atom within about 1.3 times the sum of the covalent radii, which at a saddle can be a mere contact. Energies count from the surface before the step, with any arriving gas far away. Where a molecule has no bound empty level, its LUMO is a state of its box. A d band's centre is taken from 10 eV below the Fermi level to 5 eV above. The dipole is the whole cell's, and is positive where its positive end is on top.", "in_order": [{"state": "the surface before the step", "is": "a minimum", "bonded_neighbours_Å": {"Ta50": "10 Ta at 2.78 to 3.30"}, "bader_charges_e": {"Ta50": -0.13}, "work_function_eV": 4.98, "d_band_centres_from_the_fermi_level_eV": {"Ta50": 0.65}, "dipole_e_Å": 0.04}, {"state": "the arriving gas", "is": "a molecule of TaC₁₀H₃₀N₅", "lengths_Å": {"Ta65–N76": 2.04}, "bonded_neighbours_Å": {"Ta65": "N94 1.98, N67 2.03, N103 2.03, N76 2.04, N85 2.04", "N76": "C77 1.45, C75 1.45, Ta65 2.04"}, "bader_charges_e": {"Ta65": 2.64, "N76": -1.21}, "homo_lumo_gap_eV": {"r²SCAN+rVV10": 3.62}}, {"state": "the path's start", "is": "a minimum", "energy_eV": -2.48, "lengths_Å": {"Ta65–N76": 2.57, "Ta65–Ta50": 3.27, "N76–Ta50": 2.21}, "bonded_neighbours_Å": {"Ta50": "N76 2.21, 11 Ta at 2.75 to 3.41", "Ta65": "N94 2.04, N85 2.04, N67 2.20, N103 2.23, N76 2.57, Ta49 3.06, Ta54 3.14, Ta50 3.27", "N76": "C77 1.46, C75 1.47, Ta50 2.21, Ta65 2.57"}, "bader_charges_e": {"Ta50": 0.37, "Ta65": 2.08, "N76": -1.23, "sum over the atoms from the gas": -1.19}, "work_function_eV": 2.94, "dipole_e_Å": 1.4, "other_bonds_since_the_reactants": "Ta49–Ta65, Ta49–N103, Ta51–C77, Ta51–H81, Ta54–Ta65 and Ta54–N67 formed"}, {"state": "the path's end", "is": "a minimum", "energy_eV": -3.94, "lengths_Å": {"Ta65–N76": 5.03, "Ta65–Ta50": 4.2, "N76–Ta50": 2.33}, "bonded_neighbours_Å": {"Ta50": "N76 2.33, 10 Ta at 2.83 to 3.38", "Ta65": "N94 2.06, N103 2.10, N67 2.11, N85 2.12, Ta53 2.82, Ta49 3.01, Ta54 3.01", "N76": "C77 1.46, C75 1.48, Ta62 2.26, Ta50 2.33"}, "bader_charges_e": {"Ta50": 0.28, "Ta65": 1.81, "N76": -1.25, "sum over the atoms from the gas": -1.62}, "work_function_eV": 2.73, "dipole_e_Å": 1.55, "other_bonds_since_the_reactants": "Ta49–Ta65, Ta49–N103, Ta51–C77, Ta51–H81, Ta53–Ta65, Ta53–N85, Ta54–Ta65, Ta54–N67 and 1 more formed"}]}, "structures": {"about": "Positions in Å of the reacting groups and the atoms that hold them, with the vacuum along +z. The slab is periodic in its plane, so two bonded atoms may be printed a cell apart. The minima and saddles are r²SCAN+rVV10's.", "the path's start": "Ta49 3.84 5.41 13.14; Ta50 2.88 7.99 13.13; Ta51 5.69 0.09 12.95; Ta53 6.64 5.39 12.85; Ta54 5.67 8.05 13.18; Ta62 11.32 8.06 12.90; Ta65 4.40 6.86 15.79; C66 5.55 9.67 16.01; N67 5.90 8.40 15.35; C68 7.31 8.19 15.73; H69 6.19 10.48 15.64; H70 4.52 9.95 15.83; H71 5.71 9.59 17.10; H72 7.71 7.26 15.30; H73 7.43 8.14 16.82; H74 7.92 9.04 15.37; C75 1.24 7.99 15.87; N76 2.48 8.49 15.25; C77 2.36 9.93 15.39; H78 1.11 8.39 16.88; H79 1.21 6.91 15.93; H80 0.35 8.33 15.30; H81 3.11 10.50 14.80; H82 2.47 10.31 16.42; H83 1.33 10.26 15.09; C84 6.95 5.04 16.31; N85 5.91 5.93 16.79; C86 6.26 6.24 18.17; H87 6.82 4.77 15.25; H88 6.98 4.10 16.87; H89 7.95 5.49 16.40; H90 6.14 5.35 18.82; H91 5.66 7.05 18.58; H92 7.31 6.53 18.25; C93 3.29 5.91 18.52; N94 3.49 7.02 17.61; C95 3.16 8.25 18.30; H96 3.69 4.98 18.11; H97 2.22 5.77 18.74; H98 3.79 6.09 19.48; H99 3.85 8.40 19.15; H100 3.25 9.11 17.65; H101 2.14 8.23 18.73; C102 4.24 3.65 15.71; N103 3.54 4.87 15.27; C104 2.13 4.63 15.63; H105 5.29 3.66 15.44; H106 4.17 3.49 16.80; H107 3.76 2.76 15.24; H108 1.82 3.62 15.31; H109 1.95 4.69 16.71; H110 1.46 5.35 15.15", "the path's end": "Ta49 3.86 5.38 13.19; Ta50 2.79 8.00 13.06; Ta51 5.69 0.12 12.86; Ta53 6.66 5.41 13.00; Ta54 5.66 8.03 13.21; Ta62 11.37 8.10 12.98; Ta65 5.61 6.11 15.52; C66 4.72 8.99 16.11; N67 5.79 8.21 15.47; C68 7.06 8.68 16.05; H69 4.76 10.03 15.76; H70 3.74 8.59 15.85; H71 4.84 8.99 17.20; H72 7.92 8.19 15.57; H73 7.09 8.47 17.13; H74 7.17 9.76 15.88; C75 0.51 7.78 15.75; N76 1.29 8.56 14.75; C77 1.48 9.86 15.38; H78 1.07 7.70 16.70; H79 0.29 6.78 15.39; H80 -0.44 8.29 15.97; H81 2.29 10.47 14.91; H82 1.87 9.75 16.41; H83 0.55 10.45 15.46; C84 7.32 3.55 15.53; N85 7.36 4.97 15.17; C86 8.66 5.54 15.54; H87 6.59 3.00 14.89; H88 6.99 3.35 16.56; H89 8.32 3.09 15.40; H90 8.69 5.99 16.54; H91 8.92 6.40 14.86; H92 9.46 4.79 15.47; C93 7.00 5.22 18.39; N94 6.02 5.85 17.53; C95 5.04 6.50 18.39; H96 7.77 4.71 17.82; H97 6.53 4.47 19.05; H98 7.49 5.95 19.04; H99 5.51 7.27 19.02; H100 4.26 7.00 17.81; H101 4.54 5.79 19.05; C102 3.93 3.63 15.94; N103 3.83 5.00 15.43; C104 2.71 5.62 16.14; H105 4.67 3.04 15.39; H106 4.21 3.63 17.00; H107 2.96 3.12 15.82; H108 1.77 5.17 15.79; H109 2.78 5.47 17.22; H110 2.67 6.69 15.91"}, "notes_on_the_results": {"doubts": ["The path's start is a minimum at -2.48 eV in r²SCAN+rVV10, in which Ta65–N76 parted already. No saddle was located for that, and the path covers only the way on from there."]}, "run_times": ["search for the step's paths with the learned potential PET-MAD and D3(BJ) (110 atoms): 8,447 s on 16 vCPUs (AMD EPYC).", "first guesses at the step's saddles with the learned potential PET-MAD and D3(BJ) (110 atoms): 1,014 s on 16 vCPUs (AMD EPYC).", "searches for saddles and their ends with a learned potential, and not DFT, 3 runs (110 atoms): 23 to 794 s each on one shared H100.", "turning groups about their bonds, with no energies: 3 s on 4 vCPUs (AMD EPYC).", "relaxations with a learned potential, and not DFT, 2 runs (110 atoms): 58 to 111 s each on one shared H100.", "checks of the proposed structures with the learned potential PET-MAD and D3(BJ), 2 runs (110 atoms): 19 to 289 s each on 8 vCPUs (AMD EPYC, Intel Xeon).", "r²SCAN+rVV10 relaxation in our DFT code, with the learned potential PET-MAD choosing the steps, 15 runs (64 to 110 atoms): 255 to 2,727 s each on 16 vCPUs (AMD EPYC, Intel Xeon).", "r²SCAN+rVV10 single point in our DFT code, with a search for lower electronic states, 7 runs (64 to 110 atoms): 1,637 to 5,902 s each on 16 vCPUs (AMD EPYC, AMD EPYC 9755, Intel Xeon).", "r²SCAN+rVV10 relaxation of a molecule in our DFT code, with the learned potential PET-MAD choosing the steps (46 atoms): 51 s on 16 vCPUs (AMD EPYC).", "r²SCAN+rVV10 single point of a molecule in our DFT code, with a search for lower electronic states (46 atoms): 48 s on 16 vCPUs (AMD EPYC).", "r²SCAN+rVV10 search for saddles and their ends in our DFT code, with the learned potential PET-MAD choosing the steps, 2 runs (110 atoms): 21,451 to 53,238 s each on 16 vCPUs (Intel Xeon).", "a run of our DFT code that needed more memory, 10 runs (110 atoms): 877 to 2,041 s each on 16 vCPUs (AMD EPYC, AMD EPYC 9755, Intel Xeon, Intel Xeon Platinum 8488C).", "r²SCAN+rVV10 single point in our DFT code, with a search for lower electronic states, 10 runs (110 atoms): 874 to 1,940 s each on 32 vCPUs (AMD EPYC, Intel Xeon).", "search for the lowest product with the learned potential PET-MAD and D3(BJ) (110 atoms): 432 s on 16 vCPUs (Intel Xeon).", "rev-vdW-DF2 single point in our DFT code, with a search for lower electronic states, 5 runs (64 to 110 atoms): 856 to 2,075 s each on 16 vCPUs (AMD EPYC, Intel Xeon).", "RPBE single point in our DFT code, with a search for lower electronic states, 5 runs (64 to 110 atoms): 788 to 1,129 s each on 16 vCPUs (AMD EPYC, Intel Xeon).", "rev-vdW-DF2 single point of a molecule in our DFT code, with a search for lower electronic states (46 atoms): 58 s on 16 vCPUs (Intel Xeon).", "RPBE single point of a molecule in our DFT code, with a search for lower electronic states (46 atoms): 44 s on 16 vCPUs (Intel Xeon).", "rev-vdW-DF2 single points on 2 structures in our DFT code, with a search for lower electronic states (110 atoms): 2,580 s on 16 vCPUs (Intel Xeon).", "RPBE single points on 2 structures in our DFT code, with a search for lower electronic states (110 atoms): 1,884 s on 16 vCPUs (AMD EPYC).", "r²SCAN+rVV10 force constants by finite differences in our DFT code, 8 runs (46 to 110 atoms): 572 to 9,515 s each on 16 vCPUs (AMD EPYC, Intel Xeon, Intel Xeon Platinum 8259CL)."]}